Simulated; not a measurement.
{"film": "amorphous In–Zn oxide (In:Zn = 2:1)", "defect": "one N in place of an O", "series": "N atoms in place of O in amorphous In–Zn oxide (In:Zn = 2:1), from site to site", "method": "Plane-wave PAW DFT in our DFT code, at the one k-point (¼, ¼, ¼) and at the film's own fixed lattice. r²SCAN found the structures, with the middle of a smooth cutoff at 330 eV in the searches and then at 540 eV. HSE06, DD-PBE0 and HISS are single points at those structures, at 510 eV. DD-PBE0 has 1/ε∞ = 0.246 of exact exchange, by the film's calculated ε∞, and HISS is a double range-separated hybrid. An even number of electrons was relaxed without spin, and then tested for a lower magnetic state in r²SCAN, but not in the hybrids. \"HSE06, relaxed\" is no single point, but has each structure converged again in HSE06. At each charge DFT relaxed starting structures about the site. Where a first round of those gave a form of the wanted sort, with an even number of electrons, a learned potential proposed more. The lowest form of that sort was taken, which needn't be the lowest in the cell. Where hops were searched, it then settled, step by step, into any lower minimum that it reaches with its charge kept, either over less than 0.2 eV or, if that minimum is no hop away, by a way no higher than its lowest hop. The film wasn't annealed about it. At −1 it's the ion N³⁻ at the chosen O's site, or within 2.5 Å of it. At 0 that N has one hole, and at +1 it's bonded to a neighbouring O, wherever the two then lie. A lone N with two holes, or one that is bonded to several O, wasn't searched. A single hole counts as trapped if two atoms have at least 0.45 of its spin in r²SCAN, by Hirshfeld's moments. r²SCAN tends to spread a hole, and to distort the film too little about it. It may find none where a hybrid would, and the hybrids' single points may bind one too weakly. That, or a missed form, would make the correlation energy U too low. A formation energy has the Fermi level at the same method's conduction edge, counts N from ½N₂ and O from ½O₂ at rest, and has Kumagai and Oba's correction for a charge's images. A level (q/q′) is the Fermi level at which those charges' lowest forms tie. Unless they say otherwise, levels are counted from the same method's conduction edge in the perfect cell, with its atoms at rest, so a positive one is in the band. The valence edge is that cell's highest filled level, and a level under it means that the holes would rather be in the band. Two charges' forms may lie at different places, and what is calculated from both then includes the energy of that move. The edges are from a 2×2×2 mesh through Γ. Electrons that spread over more than a quarter of the atoms are the band's, and give no value. Atoms' charges and spins, lengths and harmonic wavenumbers are r²SCAN's, the last with all but the defect's own atoms held. A free energy adds the ideal gases, those atoms' modes and an O₂'s spin states, less the chosen O's three modes for each O of the film that those atoms include or replace, and no other change in the film's vibrations or edges. To see whether the glass itself had relaxed, each of r²SCAN's forms was undone and relaxed, which can miss a gain. A form one hop away wasn't, and may include one. It's the end of a hop that was recorded, and others may end lower. In, Ga and Zn count as bonded to O, F or N within 2.65, 2.35 and 2.5 Å, and to Cl within 0.35 more. Two anions are bonded within 2.1 Å, or 2.3 with Cl. A metal's count of O leaves out an added O₂. Its bond to O is broken or made if it passes that length by 0.15 Å on both sides. Coordinates are in Å from the middle of the defect's anions, or from the O that has most of a lone hole, as are a form's distances to the chosen site and to other forms. The film's change leaves out any atom that is added or taken out, with its bonds.", "film's_making": "The film is modelled by 8 cubic, periodic and stoichiometric cells of 168 atoms, with no surface and no hydrogen of their own. A learned potential cooled each from a melt, at 30 K/ps from 1,900 to 700 K, at no pressure. Most compositions were cooled more slowly, but those like this one then tend to crystallise. r²SCAN relaxed the cells to zero pressure, though a cube keeps a shear stress of about 1 GPa, and aged them: it put a vacancy (neutral, and +2) or a proton at each O, or a hydride beside each metal atom, relaxed, undid that and relaxed again, and kept any form that was over 0.04 eV lower with no O–O or metal–metal bond. A wider search can still find lower ones. A sputtered or ALD film isn't made so, and its structure may differ.", "known_errors": "At 30 sites of ten such defects in three compositions, r²SCAN's search was repeated with up to twice the starts and other random shakes. Of their 55 forms, 51 kept their energy within 0.05 eV. The other four differed by 0.3 to 0.5 eV (20 to 35% of r²SCAN's mean gap), two each way, so a search can miss a lower form. In cells four times as large, relaxed again in r²SCAN at the lower cutoff and with no new search, 55 formation energies moved by 0.13 eV, and 39 levels by 0.12 (root mean squares; both about 9% of that gap). Those of charged added O, of two holes and of two trapped electrons moved by up to 0.5. At the same structures, 16 r²SCAN levels differed in VASP by 0.04 eV, and 47 formation energies by 0.08 (root mean squares; 3 and 6% of that gap). From each method's conduction edge, 27 two-electron levels of added O, and of N, F or Cl in an O's place, lay on average 0.60 eV higher in r²SCAN than in the RPA with G₀W₀'s edge, and 0.42 higher in HSE06 (20 and 14% of G₀W₀'s gap). DD-PBE0's and HISS's differed from the RPA's by 2 and 4% of it (root mean squares).", "lab_check": "No energy or level of this defect in an amorphous film was compared with a measurement, so those and their trends with composition are unchecked. In crystals, the enthalpies of making Zn₃N₂, GaN and InN from their metals' oxides and N₂, with O₂ given off, were compared with measured ones, at 298 K and with r²SCAN's harmonic modes. HSE06's were 8% too low (0.39 eV for each N; a root mean square), which misses our bar of 0.2 eV, DD-PBE0's 8%, r²SCAN's 6% and HISS's 3%. HSE06's changes between metals were off by 22% of the measured changes, within our bar of 50%. In crystalline ZnO, the (0/−1) level's depth under the conduction edge was compared with a measured optical threshold. HSE06's was 45% too shallow (0.95 eV), which misses our bar of 0.3 eV, r²SCAN's 72%, DD-PBE0's 30% and HISS's 27%, though a threshold can overstate a level's depth. There HSE06 puts most of the neutral form's hole on N, as is observed. The level's change between oxides is unchecked. HSE06's gap of amorphous InGaZnO₄ is 21% under measured ones, and DD-PBE0's and HISS's are 8 to 9% over.", "cell": {"atoms": "In48 Zn24 O96", "side_Å": 13.08, "film's_density_g/cm³": 6.48}, "site": "cell 8, site 97 (In3), an O that was chosen at random, apart from its cell's others", "that_O_in_the_perfect_film": {"its_metals_(and_how_many_O_each_has)": "In at 2.04 Å (6 O), In at 2.05 Å (5 O), In at 2.11 Å (5 O)", "Bader_charge_e": -1.3, "electron's_potential_energy_over_the_mean_at_O_eV": 0.37, "atoms_within_3.5_Å_of_it_xyz": "O 0.00 0.00 0.00; In -0.49 1.53 1.26; In 1.38 -0.60 -1.40; In -0.54 -1.76 1.02; O 0.50 -2.67 -0.72; O -0.67 -0.47 2.71; O 2.91 -0.99 -0.08; O 1.48 1.45 2.38; O -2.51 1.80 0.69; O 0.33 3.19 0.12; O -2.64 -1.73 0.61; O -2.60 -0.07 -1.96; O 0.33 -1.12 -3.07; Zn 1.55 2.67 -1.38; O 1.99 1.15 -2.53"}, "cell's_gap_eV": {"r²SCAN": 0.83, "HSE06": 1.89, "DD-PBE0": 2.54, "HISS": 2.77, "HSE06, relaxed": 1.99}, "calculated_static_permittivity_in_the_correction": 14.2, "charges": [{"charge": "+1", "starting_structures": "33", "it_is": "N bonded to an O", "bonds": ["O–N at 1.512 Å"], "its_anions": [{"atom": "O", "its_metals_(and_how_many_O_each_has)": "In at 2.20 Å (5 O), In at 2.25 Å (5 O)", "Bader_charge_e": -0.86}, {"atom": "N", "its_metals_(and_how_many_O_each_has)": "In at 2.14 Å (4 O), In at 2.42 Å (5 O), In at 2.47 Å (4 O)", "Bader_charge_e": -0.81}], "from_the_chosen_site_Å": 2.14, "film's_change": {"furthest_move": "Zn by 1.37 Å", "move_over_0.5_Å": "1 Zn, 3 In and 3 O", "bonds_broken": "2 In–O and 1 Zn–O", "bonds_made": "3 In–O and 1 Zn–O"}, "atoms_within_3.5_Å_xyz": "O 0.19 -0.10 0.73; N -0.19 0.10 -0.72; In -0.04 2.23 -0.80; In -0.76 -2.25 -0.88; In -1.49 -0.70 2.08; In 0.96 1.44 2.11; O 0.87 -2.74 0.32; O 2.02 2.09 0.35; In 1.23 -0.11 -2.73; Zn -2.84 0.65 -0.86; O -0.62 2.70 1.28; O -2.90 0.76 1.15; O -2.61 -1.25 -1.43; O -2.03 -2.39 1.00; O 0.87 -2.31 -2.40", "its_own_atoms'_wavenumbers_cm⁻¹": [688, 540, 431, 355, 247, 231], "highest_filled_Kohn–Sham_level,_where_it's_over_the_valence_edge_and_lies_at_the_defect,_from_the_conduction_edge_eV": {"r²SCAN": -0.33, "HSE06": -1.16, "DD-PBE0": -1.81, "HISS": -1.92, "HSE06, relaxed": -1.16}, "formation_energy_eV": {"r²SCAN": 5.07, "HSE06": 5.43, "DD-PBE0": 5.73, "HISS": 6.39, "HSE06, relaxed": 5.46}, "of_which_the_images'_correction_in_r²SCAN_eV": 0.07, "to_add_for_a_free_energy_eV": {"against": "1 bar of N₂ and 0.2 bar of O₂"}}, {"charge": "0", "starting_structures": "8, of which 1 shared their charge with a band, or had no bond to hold it", "its_anions": [{"atom": "N", "its_metals_(and_how_many_O_each_has)": "In at 2.08 Å (5 O), In at 2.11 Å (4 O), In at 2.16 Å (4 O)", "Bader_charge_e": -1.12, "spin": 0.83}], "atoms_with_at_least_0.1_of_the_hole's_spin": [{"atom": "N", "its_metals_(and_how_many_O_each_has)": "In at 2.08 Å (5 O), In at 2.11 Å (4 O), In at 2.16 Å (4 O)", "Bader_charge_e": -1.12, "spin": 0.83, "is_the_defect's_own_atom": true}], "from_the_chosen_site_Å": 0.06, "film's_change": {"furthest_move": "O by 0.10 Å"}, "atoms_within_3.5_Å_xyz": "N 0.00 0.00 0.00; In -0.55 1.57 1.25; In 1.37 -0.70 -1.45; In -0.58 -1.81 1.04; O 0.45 -2.74 -0.77; O -0.68 -0.59 2.78; O 2.87 -1.04 -0.07; O 1.44 1.40 2.36; O -2.57 1.79 0.69; O 0.32 3.22 0.09; Zn 1.52 2.53 -1.35; O -2.68 -1.77 0.61; O -2.63 -0.10 -1.94; O 0.28 -1.17 -3.12; O 2.00 1.09 -2.56; In 3.19 0.45 1.35", "formation_energy_eV": {"r²SCAN": 4.73, "HSE06": 4.76, "DD-PBE0": 4.76, "HISS": 4.83, "HSE06, relaxed": 4.75}}, {"charge": "−1", "starting_structures": "25", "it_is": "a nitride ion", "its_anions": [{"atom": "N", "its_metals_(and_how_many_O_each_has)": "In at 2.09 Å (4 O), In at 2.10 Å (4 O), In at 2.11 Å (4 O), In at 2.22 Å (4 O)", "Bader_charge_e": -1.54}], "from_the_chosen_site_Å": 0.68, "film's_change": {"furthest_move": "In by 0.70 Å", "move_over_0.5_Å": "1 In", "bonds_broken": "1 In–O and 1 Zn–O"}, "atoms_within_3.5_Å_xyz": "N 0.00 0.00 0.00; In -1.05 1.59 0.85; In 0.86 -0.66 -1.79; In -1.00 -1.71 0.72; In 1.98 0.25 0.97; O 2.59 -0.93 -0.68; O 0.78 1.65 2.22; O -1.23 -0.60 2.54; O -0.05 -2.71 -1.15; O 2.21 2.12 -0.02; Zn 1.03 2.52 -1.64; O -0.25 3.24 -0.33; O 1.49 1.13 -2.92", "its_own_atoms'_wavenumbers_cm⁻¹": [721, 569, 413], "highest_filled_Kohn–Sham_level,_where_it's_over_the_valence_edge_and_lies_at_the_defect,_from_the_conduction_edge_eV": {"HSE06": -1.64, "DD-PBE0": -2.29, "HISS": -2.42, "HSE06, relaxed": -1.71}, "formation_energy_eV": {"r²SCAN": 4.59, "HSE06": 4.29, "DD-PBE0": 4.02, "HISS": 4.04, "HSE06, relaxed": 4.25}, "of_which_the_images'_correction_in_r²SCAN_eV": 0.12, "to_add_for_a_free_energy_eV": {"against": "1 bar of N₂ and 0.2 bar of O₂", "100 °C": -0.04}}], "between_the_charges'_forms_in_r²SCAN_Å": {"+1 and 0": 2.2, "+1 and −1": 2.0, "0 and −1": 0.6}, "levels_from_the_conduction_edge_eV": {"(+1/−1)": {"r²SCAN": -0.24, "HSE06": -0.57, "DD-PBE0": -0.86, "HISS": -1.17, "HSE06, relaxed": -0.61}, "(+1/0)": {"r²SCAN": -0.34, "HSE06": -0.68, "DD-PBE0": -0.97, "HISS": -1.57, "HSE06, relaxed": -0.71}, "(0/−1)": {"r²SCAN": -0.14, "HSE06": -0.47, "DD-PBE0": -0.74, "HISS": -0.78, "HSE06, relaxed": -0.5}}, "those_levels_over_the_valence_edge_eV": {"(+1/−1)": {"r²SCAN": 0.59, "HSE06": 1.32, "DD-PBE0": 1.68, "HISS": 1.6, "HSE06, relaxed": 1.39}, "(+1/0)": {"r²SCAN": 0.48, "HSE06": 1.21, "DD-PBE0": 1.57, "HISS": 1.21, "HSE06, relaxed": 1.28}, "(0/−1)": {"r²SCAN": 0.69, "HSE06": 1.42, "DD-PBE0": 1.79, "HISS": 1.99, "HSE06, relaxed": 1.49}}, "correlation_energy_U,_the_second_electron's_level_less_the_first's_eV": {"r²SCAN": 0.2, "HSE06": 0.21, "DD-PBE0": 0.22, "HISS": 0.78, "HSE06, relaxed": 0.21}, "stablest_of_these_charges_at_the_conduction_edge,_before_any_hop": {"r²SCAN": "−1", "HSE06": "−1", "DD-PBE0": "−1", "HISS": "−1", "HSE06, relaxed": "−1"}, "those_methods_agree_on_it": true, "formation_energy_of_this_site's_bare_vacancy,_before_any_settling_elsewhere,_by_charge_eV": {"+2": {"r²SCAN": 2.2, "HSE06": 2.56, "DD-PBE0": 3.14, "HISS": 3.75}, "0": {"r²SCAN": 2.75, "HSE06": 2.74, "DD-PBE0": 2.75, "HISS": 3.37}}, "energy_of_filling_it_from_½N₂,_with_electrons_at_the_conduction_edge_eV": {"from charge 0 to −1": {"r²SCAN": 1.84, "HSE06": 1.55, "DD-PBE0": 1.27, "HISS": 0.67}, "from charge +2 to −1": {"r²SCAN": 2.39, "HSE06": 1.73, "DD-PBE0": 0.88, "HISS": 0.3}}, "notes": ["At charge +1, the film doesn't go back once the defect is undone, but in r²SCAN stays 0.21 eV over where it began."], "note_on_the_runs": "A run of rough relaxations has up to four, with the time of all and the steps of the longest.", "run_times": ["rough r²SCAN relaxations of a search, in our DFT code, 40 runs (168 atoms): 63 to 3,160 s each on 4 vCPUs (AMD EPYC, Intel Xeon).", "relaxations with a learned potential, and not DFT, 2 runs (168 atoms): 8 to 10 s each on one shared H100.", "r²SCAN relaxation and single point, in our DFT code, 5 runs (168 atoms): 166 to 323 s each on 8 vCPUs (AMD EPYC).", "single points in HSE06, DD-PBE0, HISS, with the search for lower states, in our DFT code, 3 runs (168 atoms): 40 to 87 s each on one H100.", "HSE06 relaxation and single point, in our DFT code, 3 runs (168 atoms): 23 to 42 s each on one H100.", "r²SCAN force constants by finite differences, in our DFT code, 3 runs (168 atoms): 248 to 1,070 s each on 8 vCPUs (AMD EPYC, Intel Xeon).", "the molecule N₂ in each method, with its modes, in our DFT code (2 atoms): 221 s on 8 vCPUs (AMD EPYC 9755).", "the molecule O₂ in each method, in our DFT code (2 atoms): 246 s on 8 vCPUs (AMD EPYC).", "single points in HSE06, DD-PBE0, HISS, with the search for lower states, in our DFT code (168 atoms): 52 s on one H200.", "HSE06 relaxation and single point, in our DFT code (168 atoms): 20 s on one H200.", "single points in r²SCAN, HSE06, DD-PBE0, HISS, with the search for lower states, in our DFT code (168 atoms): 125 s on one H200.", "single points in HSE06, with the search for lower states, in our DFT code (168 atoms): 38 s on one H200."]}